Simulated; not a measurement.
{"formula": "Hf4Ru3Zn", "space_group": "Pmmm", "property": "orbital make-up of the electronic states", "method": {"name": "r²SCAN, with Löwdin's projections of the states", "program": "our DFT code", "known_error": "In our tests on 61 crystals, our DFT code and VASP agreed within 0.05 eV on a centre and 1 point on a share nine times in ten, but another choice of orbitals often changes a share by 10 to 60% of itself, and typically moves a centre by 0.1 eV, or by 0.3 for an early metal's d and 0.7 for a metal's p."}, "notes": ["Our DFT code projects the states on free atoms' orbitals, made orthogonal by Löwdin's method, and our own script averages over energy, so counts and shares are approximate.", "A shell's centre is the mean energy of the middle 80% of its filled states, over all its element's atoms, and its marks are the means around their 10% and 90% points. Its count includes its share of the bonds, so a formally empty shell has one too.", "In our tests against measurement (in arXiv:1505.05245 and arXiv:2007.11150), r²SCAN put the d states of Zn and Cd 1.6 to 3.2 eV too high.", "Energies are from the Fermi level, and states are counted down to −12 eV, or −17 for Hf 5d and Zn 3d. A shell may have gaps between its marks, so its centre is a mean and needn't be a level. Weight in a distant band can pull a mark far out, and the centre too.", "Densities of states are of both spins, and are converged to about 5%, except beside narrow peaks and in dips. Those at the Fermi level are averaged over about 0.1 eV, so beside a steep edge they take in its tail.", "The rest of the states lies in shells that aren't named, such as most elements' outer s, or in no orbital, as between the atoms. Most metals' empty p shells aren't projected on, so their neighbours' counts and shares take in part of that weight.", "These states are calculated without spin–orbit coupling, which would split Hf 5d."], "values": {"filled_shells": {"Hf 5d": {"electrons_per_atom": 3.0, "centre_eV": -2.81, "lower_mark_eV": -4.9, "upper_mark_eV": -0.8}, "Ru 4d": {"electrons_per_atom": 7.4, "centre_eV": -2.86, "lower_mark_eV": -4.4, "upper_mark_eV": -1.6}, "Zn 3d": {"electrons_per_atom": 9.9, "centre_eV": -7.66, "lower_mark_eV": -7.8, "upper_mark_eV": -7.5}}, "states_at_the_fermi_level_per_eV_per_atom": 0.22, "mean_states_per_eV_per_atom_in_ranges_from_the_fermi_level": {"−1.5 to 0 eV": 0.44, "−0.3 to 0 eV": 0.23, "0 to 0.3 eV": 0.23, "0 to 1.5 eV": 0.77}, "shares_at_the_fermi_level_percent": {"Hf 5d": 54, "Ru 4d": 19, "the rest": 27}, "states_at_the_fermi_level_per_eV_per_atom_of_its_element": {"Hf 5d": 0.24, "Ru 4d": 0.11, "Zn 3d": 0.006}}, "structure": {"cell": {"a": 3.232, "b": 4.595, "c": 9.207}, "sites": [["Hf", "1a", 0, 0, 0], ["Hf", "1c", 0, 0, 0.5], ["Hf", "2r", 0, 0.5, 0.2461], ["Ru", "1f", 0.5, 0.5, 0], ["Ru", "2s", 0.5, 0, 0.2497], ["Zn", "1h", 0.5, 0.5, 0.5]], "relaxed_in": "r²SCAN", "starting_structure": "a calculated one from the Alexandria database"}, "ground_state": {"method": "r²SCAN", "program": "our DFT code", "energy_above_hull_meV_per_atom": 24, "magnetic_order": "none"}, "notes_on_the_results": {"notes": ["Within 1.5 eV of the Fermi level the density of states, per eV and atom and averaged over about 0.1 eV, is highest (1.25) at +1.30 eV. Within 1.5 eV of the Fermi level it is lowest (0.22) at the Fermi level."]}, "run_times": {"this_property": ["Our DFT code, r²SCAN single point with density of states (8 atoms, 352 k-points, 1,960-point k-mesh for the density of states): 29 s on 16 vCPUs (AMD EPYC)."]}}